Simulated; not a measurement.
{"material": "amorphous As₄₄Ge₂₂Se₃₄", "nominal_atomic_percent": {"As": 44.0, "Ge": 22.0, "Se": 34.0}, "how_its_cells_were_made": "A learned potential (a NEP) cooled 6 melts of about 100 atoms (starting temperature 1200 K) at 0.7 K/ps, under 0.3 GPa, and another, PET-MAD, annealed them. VASP, in r²SCAN+rVV10 without spin, then relaxed each glass's atoms and volume at 0 K. The melts were cooled under a load, which was chosen to bring six trial glasses near their measured densities. So fast a quench leaves more disorder than a real glass has, and the composition may really crystallise or unmix.", "cell": "Number 6 of 6. One cell's values scatter about the glass's.", "atoms_in_the_cell": {"As": 44, "Ge": 22, "Se": 34}, "structure": {"method": "A learned potential's quench, last relaxed in r²SCAN+rVV10 by our DFT code.", "cubic_cell_side_angstrom": 14.165, "positions_angstrom": {"As": [[5.36, 5.55, 4.49], [2.03, 7.57, 5.57], [5.95, 3.89, 8.25], [5.36, 11.62, 0.44], [11.13, 2.29, 6.54], [12.18, 3.99, 5.03], [5.24, 5.87, 9.58], [11.43, 10.02, 12.23], [9.66, 9.89, 10.46], [0.47, 10.72, 1.18], [8.2, 9.43, 6.95], [8.23, 7.79, 5.03], [7.76, 10.92, 3.26], [7.03, 9.81, 1.18], [11.79, 6.28, 9.56], [1.54, 7.44, 13.8], [6.84, 3.96, 3.28], [1.6, 5.25, 4.77], [7.17, 5.88, 6.15], [2.1, 4.4, 7.03], [10.07, 12.84, 5.98], [0.91, 1.45, 7.96], [13.66, 8.8, 14.0], [7.47, 6.93, 9.93], [8.39, 3.92, 5.24], [5.44, 9.84, 9.33], [7.96, 10.31, 12.18], [9.69, 10.57, 5.42], [2.26, 6.72, 7.9], [0.03, 5.55, 13.28], [3.74, 11.78, 2.26], [4.67, 1.06, 1.45], [6.1, 10.98, 7.13], [6.28, 11.61, 10.9], [2.71, 9.7, 1.43], [12.19, 12.71, 4.64], [7.98, 4.52, 13.39], [9.9, 12.28, 10.08], [6.51, 13.94, 0.54], [0.62, 4.54, 1.32], [1.96, 6.55, 1.91], [13.9, 6.75, 5.32], [10.19, 5.14, 4.05], [7.68, 12.59, 9.12]], "Ge": [[14.16, 7.61, 3.01], [10.66, 2.23, 11.18], [0.45, 2.03, 11.72], [8.75, 5.23, 11.16], [2.39, 3.34, 0.02], [13.53, 9.62, 9.34], [12.77, 2.36, 8.35], [5.31, 10.48, 3.71], [4.41, 4.14, 6.26], [5.03, 0.73, 9.5], [11.17, 12.99, 2.37], [12.58, 0.93, 5.1], [3.79, 9.98, 13.38], [7.0, 8.04, 12.09], [3.07, 10.62, 9.68], [10.99, 1.71, 0.28], [7.55, 13.29, 2.7], [10.27, 12.06, 13.49], [2.74, 12.96, 9.27], [11.48, 12.09, 8.04], [5.6, 1.82, 3.6], [4.82, 3.57, 0.81]], "Se": [[13.71, 7.5, 10.41], [5.58, 8.42, 2.46], [11.81, 0.7, 9.8], [11.85, 9.62, 7.69], [4.32, 13.62, 7.61], [2.11, 10.67, 11.9], [0.47, 13.34, 8.63], [1.28, 1.26, 13.93], [9.49, 3.6, 9.6], [7.37, 0.75, 9.7], [1.4, 9.91, 8.12], [12.4, 2.39, 3.21], [3.82, 2.15, 5.11], [0.72, 1.27, 5.6], [12.37, 3.05, 12.63], [7.93, 6.89, 13.98], [0.14, 9.97, 3.42], [10.4, 10.9, 1.63], [6.53, 14.05, 4.67], [12.27, 13.61, 0.28], [4.3, 10.03, 5.81], [1.74, 4.32, 11.97], [4.15, 2.88, 9.49], [10.77, 6.39, 11.74], [12.39, 7.51, 1.4], [9.22, 1.25, 12.72], [13.45, 4.45, 9.32], [4.63, 7.22, 7.66], [9.47, 0.52, 2.63], [13.03, 11.33, 10.96], [3.58, 14.09, 11.21], [10.44, 6.98, 5.59], [4.61, 8.01, 12.31], [5.78, 3.85, 12.73]]}}, "density": {"method": "The volume that VASP's r²SCAN+rVV10 gave after the learned potential's quench.", "known_error": "It was about 4% under the measured density in 32 chalcogenide glasses and films.", "g_per_cm3": 4.43}, "thermal_conductivity": {"method": "Calculated by the harmonic theory of Allen and Feldman, in r²SCAN+rVV10 without spin, by our plane-wave PAW DFT code. That relaxed the cell's atoms again at its volume, to 0.003 eV/Å, and found its force constants by perturbation theory, at 300 eV and Γ. They were interpolated to 4×4×4 wavevectors, with the long-ranged forces of the Born charges. A mode's diffusivity sums its couplings to the others by the heat flux, and we gave that sum's delta function a Gaussian's standard deviation of 0.45 meV, which is four spacings of the lower half of the modes. The modes have Bose–Einstein statistics, and the structure is frozen at every temperature. Anharmonicity, the long free paths of sound waves, any electrons' heat and a film's interfaces are left out.", "known_error": "It usually reads low, and it failed its check on changes. For about 35 chalcogenide glasses and films at room temperature, it gave a median of about 0.75 of the measured value, and 0.6 to 1.15 for eight in ten. Most bulk selenides read about 0.7, as did Ge₂Sb₂Te₅, the best-measured film, while one laboratory's films and two Te-rich glasses mostly read high. It followed the changes among bulk Ge–Ga–Se glasses, but among like tellurides it did worse than assuming none. Other temperatures are unchecked, and many such glasses soften or crystallise below 600 K.", "at_300_k_w_per_m_k": 0.163, "along_x_y_and_z_at_300_k_w_per_m_k": [0.168, 0.176, 0.144], "by_temperature_w_per_m_k": {"100 K": 0.146, "150 K": 0.155, "200 K": 0.159, "250 K": 0.161, "300 K": 0.163, "400 K": 0.164, "500 K": 0.164, "600 K": 0.165}}, "dielectric_response": {"method": "Perturbation theory in r²SCAN+rVV10 by our DFT code, on one shifted k-point, with the ions' part from the harmonic modes at Γ. One soft mode can dominate that part in a cell.", "known_error": "These weren't checked against measurements, and defect levels in a quenched cell's gap can inflate them. In 99 chalcogenide cells the electronic constant was a median 6% above that of a method in VASP, and the static one 9%. In this cell, the program warned that the k-points may be too few for this response.", "electronic_dielectric_constant": 9.91, "static_dielectric_constant": 13.9, "mean_born_charges_e": {"As": 0.19, "Ge": 2.0, "Se": -1.54}}, "run_times": ["r²SCAN+rVV10 relaxation, perturbation theory with a field and Allen–Feldman sums in our DFT code (100 atoms): 1,090 s on 16 vCPUs (AMD EPYC)."]}